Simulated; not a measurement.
{"formula": "Sc7Cu2Te2", "space_group": "Imm2", "property": "a calculation that gave no result", "of": {"calculation": "magnetocrystalline anisotropy", "settings": {"functional": "r2SCAN", "self-consistent": false}}, "method": {"name": "magnetocrystalline anisotropy, for the crystal as relaxed in r²SCAN", "program": "dft"}, "caution": "The crystal's structure or ground state is in some doubt; see the notes after the results.", "structure": {"cell": {"a": 3.78, "b": 14.241, "c": 9.035}, "sites": [["Sc", "2a", 0, 0, 0], ["Sc", "4d", 0, 0.1314, 0.4133], ["Sc", "4d", 0, 0.3135, 0.6217], ["Sc", "4d", 0, 0.3546, 0.2652], ["Cu", "4d", 0, 0.2345, 0.9313], ["Te", "2a", 0, 0, 0.6639], ["Te", "2b", 0, 0.5, 0.7613]], "relaxed_in": "r²SCAN", "starting_structure": "a calculated one, made by putting other elements into a structure from the Materials Project or the Crystallography Open Database and relaxing it with the learned potential PET-OMat"}, "ground_state": {"method": "r²SCAN", "program": "dft", "energy_above_hull_meV_per_atom": 18, "magnetic_order": "ferromagnetic", "kind_of_order_is_decided_in_this_method": false}, "notes_on_the_results": {"notes": ["The anisotropy is not settled, since the spins' response to spin–orbit coupling could not be solved.", "The remaining notes are on the crystal's structure and ground state.", "The magnetic order is undecided, since the lowest states are too close to rank with confidence. DFT often gives a metal weak moments that the real one lacks, so this one's may not be real."]}, "run_times": {"this_calculation": ["r²SCAN single point with force-theorem magnetic anisotropy, stopped by an error (11 atoms, 192 k-points, spin-polarised): 1.9 min on 16 vCPUs (AMD EPYC)."]}}